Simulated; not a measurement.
{"material": "amorphous Y₀.₈Nb₀.₂O₁.₇ on GaN", "family": "amorphous insulators on GaN and silicon carbide", "design": {"channel": "GaN", "host": "Y", "guest": "Nb", "share": 0.2, "nitrogen": 0}, "what": "one periodic stack of amorphous Y₀.₈Nb₀.₂O₁.₇ and GaN(0001), with two interfaces", "formula": "Ga120Nb8Y32H18N120O77", "method": "Quenched from the melt with the learned potential PET-MAD, and partly relaxed in r²SCAN with the channel's inner planes held. The barriers use this stack's line-up, HSE06 edges for the channel, and dielectric-dependent PBE0 edges for the vibrating glass. The channel is two mirrored halves, whose backs are capped with hydrogen and face each other across a gap.", "check_against_measurements": {"summary": "Barriers for holes were compared with 18 photoemission values from three groups, mostly of simple oxides on GaN. A change of insulator within one group's values was 0.63 eV off, against 1.03 eV for predicting no change, but among the metal oxides alone it was hardly better than predicting no change. Barriers for electrons failed the same check (1.6 eV off, no better than no change), and oxynitrides, the interface's own dipole and the other properties are unchecked.", "properties": {"barrier for holes": {"bar": "missed, with an error in a change of 0.63 eV, where 0.5 was allowed and predicting no change gives 1.03", "least_change_taken_as_resolved": "0.65 eV"}}, "failed": {"barrier for electrons": "an error in a change of 1.63 eV, against a bar of 0.50 and 1.60 for predicting no change"}}, "known_limit": "Against 12 measured cases on GaN and SiC, ten of this method's conduction edges were within about 0.8 eV, as often high as low. MgO's was about 3 eV too low, and that of an oxide of Al and Ti 1.5 eV too high. So a change in the barrier for electrons between insulators was no better than predicting none.", "caveats": ["By our own rule, a cell is partly crystallised if its cations' strongest Bragg peak is over half a perfect crystal's. Glassy ones have 0.15 to 0.4 of it, and some lie between.", "The hybrid's gaps of these glasses can miss those of real films by about 2 eV either way. Silica's is 9.9 eV against a measured 8.9 (Afanas'ev and Stesmans, 2000), and MgO's barriers on GaN are 2.3 eV for holes and 0.1 for electrons, against a measured 1.2 and 2.8 (Supardan and colleagues, 2019)."], "quench_ps": 13.8, "partly_crystallised": false, "strongest_bragg_peak_of_the_cations": 0.227, "barriers_ev": {"electrons": 1.392, "holes": 1.057}, "r2scan_gap_at_one_k_point_ev": 1.987, "largest_force_left_ev_angstrom": 0.074, "structure_from_learned_potential": {"lattice_angstrom": [[9.567, 5.524, 0.0], [-9.567, 5.524, 0.0], [0.0, 0.0, 47.428]], "sites_fractional": [["Ga", 0.9945, 0.508, 0.5933], ["Ga", 0.1809, 0.8441, 0.5934], ["Ga", 0.0027, 0.9984, 0.5906], ["Ga", 0.1664, 0.3424, 0.5901], ["Ga", 0.3321, 0.6636, 0.5847], ["Ga", 0.3349, 0.1763, 0.5934], ["Ga", 0.5043, 0.5066, 0.5912], ["Ga", 0.6739, 0.8437, 0.5928], ["Ga", 0.5015, 0.005, 0.5841], ["Ga", 0.664, 0.3326, 0.5938], ["Ga", 0.8274, 0.6661, 0.5928], ["Ga", 0.8394, 0.168, 0.596], ["N", 0.1681, 0.6708, 0.5788], ["N", 0.3376, 0.0108, 0.5775], ["N", 0.1671, 0.1723, 0.5784], ["N", 0.3376, 0.5027, 0.5756], ["N", 0.4996, 0.835, 0.5783], ["N", 0.5014, 0.3374, 0.5783], ["N", 0.6687, 0.6761, 0.5779], ["N", 0.8384, 0.0064, 0.5781], ["N", 0.6727, 0.1676, 0.5791], ["N", 0.8273, 0.5004, 0.5783], ["N", 0.0049, 0.8286, 0.5787], ["N", 0.9952, 0.339, 0.579], ["Ga", 0.1643, 0.6667, 0.5367], ["Ga", 0.3315, 0.0014, 0.5361], ["Ga", 0.1668, 0.1672, 0.5372], ["Ga", 0.3341, 0.4985, 0.5352], ["Ga", 0.5018, 0.8332, 0.5355], ["Ga", 0.5004, 0.3335, 0.5374], ["Ga", 0.6676, 0.6679, 0.5371], ["Ga", 0.8344, 0.0018, 0.5373], ["Ga", 0.671, 0.17, 0.5369], ["Ga", 0.8322, 0.5003, 0.5375], ["Ga", 0.9997, 0.8316, 0.5375], ["Ga", 0.9983, 0.3337, 0.5377], ["N", 0.0, 0.5, 0.5233], ["N", 0.1667, 0.8333, 0.5233], ["N", 0.0, 0.0, 0.5233], ["N", 0.1667, 0.3333, 0.5233], ["N", 0.3333, 0.6667, 0.5233], ["N", 0.3333, 0.1667, 0.5233], ["N", 0.5, 0.5, 0.5233], ["N", 0.6667, 0.8333, 0.5233], ["N", 0.5, 0.0, 0.5233], ["N", 0.6667, 0.3333, 0.5233], ["N", 0.8333, 0.6667, 0.5233], ["N", 0.8333, 0.1667, 0.5233], ["Ga", 0.0, 0.5, 0.4821], ["Ga", 0.1667, 0.8333, 0.4821], ["Ga", 0.0, 0.0, 0.4821], ["Ga", 0.1667, 0.3333, 0.4821], ["Ga", 0.3333, 0.6667, 0.4821], ["Ga", 0.3333, 0.1667, 0.4821], ["Ga", 0.5, 0.5, 0.4821], ["Ga", 0.6667, 0.8333, 0.4821], ["Ga", 0.5, 0.0, 0.4821], ["Ga", 0.6667, 0.3333, 0.4821], ["Ga", 0.8333, 0.6667, 0.4821], ["Ga", 0.8333, 0.1667, 0.4821], ["N", 0.1667, 0.6667, 0.4686], ["N", 0.3333, 1.0, 0.4686], ["N", 0.1667, 0.1667, 0.4686], ["N", 0.3333, 0.5, 0.4686], ["N", 0.5, 0.8333, 0.4686], ["N", 0.5, 0.3333, 0.4686], ["N", 0.6667, 0.6667, 0.4686], ["N", 0.8333, 1.0, 0.4686], ["N", 0.6667, 0.1667, 0.4686], ["N", 0.8333, 0.5, 0.4686], ["N", 0.0, 0.8333, 0.4686], ["N", 1.0, 0.3333, 0.4686], ["Ga", 0.1667, 0.6667, 0.4273], ["Ga", 0.3333, 1.0, 0.4273], ["Ga", 0.1667, 0.1667, 0.4273], ["Ga", 0.3333, 0.5, 0.4273], ["Ga", 0.5, 0.8333, 0.4273], ["Ga", 0.5, 0.3333, 0.4273], ["Ga", 0.6667, 0.6667, 0.4273], ["Ga", 0.8333, 1.0, 0.4273], ["Ga", 0.6667, 0.1667, 0.4273], ["Ga", 0.8333, 0.5, 0.4273], ["Ga", 0.0, 0.8333, 0.4273], ["Ga", 1.0, 0.3333, 0.4273], ["N", 0.0, 0.5, 0.4138], ["N", 0.1667, 0.8333, 0.4138], ["N", 0.0, 0.0, 0.4138], ["N", 0.1667, 0.3333, 0.4138], ["N", 0.3333, 0.6667, 0.4138], ["N", 0.3333, 0.1667, 0.4138], ["N", 0.5, 0.5, 0.4138], ["N", 0.6667, 0.8333, 0.4138], ["N", 0.5, 0.0, 0.4138], ["N", 0.6667, 0.3333, 0.4138], ["N", 0.8333, 0.6667, 0.4138], ["N", 0.8333, 0.1667, 0.4138], ["Ga", 0.0, 0.5, 0.3725], ["Ga", 0.1667, 0.8333, 0.3725], ["Ga", 0.0, 0.0, 0.3725], ["Ga", 0.1667, 0.3333, 0.3725], ["Ga", 0.3333, 0.6667, 0.3725], ["Ga", 0.3333, 0.1667, 0.3725], ["Ga", 0.5, 0.5, 0.3725], ["Ga", 0.6667, 0.8333, 0.3725], ["Ga", 0.5, 0.0, 0.3725], ["Ga", 0.6667, 0.3333, 0.3725], ["Ga", 0.8333, 0.6667, 0.3725], ["Ga", 0.8333, 0.1667, 0.3725], ["N", 0.1667, 0.6667, 0.359], ["N", 0.3333, 1.0, 0.359], ["N", 0.1667, 0.1667, 0.359], ["N", 0.3333, 0.5, 0.359], ["N", 0.5, 0.8333, 0.359], ["N", 0.5, 0.3333, 0.359], ["N", 0.6667, 0.6667, 0.359], ["N", 0.8333, 1.0, 0.359], ["N", 0.6667, 0.1667, 0.359], ["N", 0.8333, 0.5, 0.359], ["N", 0.0, 0.8333, 0.359], ["N", 1.0, 0.3333, 0.359], ["H", 0.3333, 1.0, 0.3375], ["H", 0.1667, 0.1667, 0.3375], ["H", 0.3333, 0.5, 0.3375], ["H", 0.5, 0.8333, 0.3375], ["H", 0.6667, 0.6667, 0.3375], ["H", 0.6667, 0.1667, 0.3375], ["H", 0.8333, 0.5, 0.3375], ["H", 0.0, 0.8333, 0.3375], ["H", 1.0, 0.3333, 0.3375], ["Ga", 0.9986, 0.4954, 0.9999], ["Ga", 0.1677, 0.8404, 0.9987], ["Ga", 0.9875, 0.9867, 0.9984], ["Ga", 0.1682, 0.3297, 0.0002], ["Ga", 0.3374, 0.6671, 0.0003], ["Ga", 0.3349, 0.1694, 0.0001], ["Ga", 0.5118, 0.5065, 0.9981], ["Ga", 0.6663, 0.8348, 0.0017], ["Ga", 0.4976, 0.9986, 0.0014], ["Ga", 0.6639, 0.3294, 0.9971], ["Ga", 0.8381, 0.6636, 0.9982], ["Ga", 0.8349, 0.1668, 0.0012], ["N", 0.1671, 0.667, 0.0118], ["N", 0.3341, 0.0029, 0.014], ["N", 0.1604, 0.1587, 0.0123], ["N", 0.3373, 0.4985, 0.0124], ["N", 0.4992, 0.8331, 0.0145], ["N", 0.503, 0.3365, 0.0127], ["N", 0.6746, 0.6712, 0.0134], ["N", 0.8323, 0.0003, 0.0141], ["N", 0.6665, 0.1662, 0.0129], ["N", 0.8312, 0.4942, 0.0125], ["N", 0.9986, 0.8292, 0.0136], ["N", 0.0041, 0.3338, 0.0141], ["Ga", 0.1666, 0.6671, 0.0539], ["Ga", 0.3329, 0.0001, 0.0548], ["Ga", 0.1654, 0.1649, 0.0541], ["Ga", 0.3344, 0.4997, 0.0541], ["Ga", 0.4999, 0.8333, 0.0553], ["Ga", 0.501, 0.3342, 0.054], ["Ga", 0.6681, 0.6669, 0.0544], ["Ga", 0.834, 0.0002, 0.055], ["Ga", 0.6668, 0.1674, 0.0544], ["Ga", 0.8326, 0.4992, 0.054], ["Ga", 0.9996, 0.8326, 0.0544], ["Ga", 0.0011, 0.334, 0.055], ["N", 0.0, 0.5, 0.0683], ["N", 0.1667, 0.8333, 0.0683], ["N", 0.0, 0.0, 0.0683], ["N", 0.1667, 0.3333, 0.0683], ["N", 0.3333, 0.6667, 0.0683], ["N", 0.3333, 0.1667, 0.0683], ["N", 0.5, 0.5, 0.0683], ["N", 0.6667, 0.8333, 0.0683], ["N", 0.5, 0.0, 0.0683], ["N", 0.6667, 0.3333, 0.0683], ["N", 0.8333, 0.6667, 0.0683], ["N", 0.8333, 0.1667, 0.0683], ["Ga", 0.0, 0.5, 0.1095], ["Ga", 0.1667, 0.8333, 0.1095], ["Ga", 0.0, 0.0, 0.1095], ["Ga", 0.1667, 0.3333, 0.1095], ["Ga", 0.3333, 0.6667, 0.1095], ["Ga", 0.3333, 0.1667, 0.1095], ["Ga", 0.5, 0.5, 0.1095], ["Ga", 0.6667, 0.8333, 0.1095], ["Ga", 0.5, 0.0, 0.1095], ["Ga", 0.6667, 0.3333, 0.1095], ["Ga", 0.8333, 0.6667, 0.1095], ["Ga", 0.8333, 0.1667, 0.1095], ["N", 0.1667, 0.6667, 0.123], ["N", 0.3333, 1.0, 0.123], ["N", 0.1667, 0.1667, 0.123], ["N", 0.3333, 0.5, 0.123], ["N", 0.5, 0.8333, 0.123], ["N", 0.5, 0.3333, 0.123], ["N", 0.6667, 0.6667, 0.123], ["N", 0.8333, 1.0, 0.123], ["N", 0.6667, 0.1667, 0.123], ["N", 0.8333, 0.5, 0.123], ["N", 0.0, 0.8333, 0.123], ["N", 1.0, 0.3333, 0.123], ["Ga", 0.1667, 0.6667, 0.1643], ["Ga", 0.3333, 1.0, 0.1643], ["Ga", 0.1667, 0.1667, 0.1643], ["Ga", 0.3333, 0.5, 0.1643], ["Ga", 0.5, 0.8333, 0.1643], ["Ga", 0.5, 0.3333, 0.1643], ["Ga", 0.6667, 0.6667, 0.1643], ["Ga", 0.8333, 1.0, 0.1643], ["Ga", 0.6667, 0.1667, 0.1643], ["Ga", 0.8333, 0.5, 0.1643], ["Ga", 0.0, 0.8333, 0.1643], ["Ga", 1.0, 0.3333, 0.1643], ["N", 0.0, 0.5, 0.1778], ["N", 0.1667, 0.8333, 0.1778], ["N", 0.0, 0.0, 0.1778], ["N", 0.1667, 0.3333, 0.1778], ["N", 0.3333, 0.6667, 0.1778], ["N", 0.3333, 0.1667, 0.1778], ["N", 0.5, 0.5, 0.1778], ["N", 0.6667, 0.8333, 0.1778], ["N", 0.5, 0.0, 0.1778], ["N", 0.6667, 0.3333, 0.1778], ["N", 0.8333, 0.6667, 0.1778], ["N", 0.8333, 0.1667, 0.1778], ["Ga", 0.0, 0.5, 0.219], ["Ga", 0.1667, 0.8333, 0.219], ["Ga", 0.0, 0.0, 0.219], ["Ga", 0.1667, 0.3333, 0.219], ["Ga", 0.3333, 0.6667, 0.219], ["Ga", 0.3333, 0.1667, 0.219], ["Ga", 0.5, 0.5, 0.219], ["Ga", 0.6667, 0.8333, 0.219], ["Ga", 0.5, 0.0, 0.219], ["Ga", 0.6667, 0.3333, 0.219], ["Ga", 0.8333, 0.6667, 0.219], ["Ga", 0.8333, 0.1667, 0.219], ["N", 0.1667, 0.6667, 0.2325], ["N", 0.3333, 1.0, 0.2325], ["N", 0.1667, 0.1667, 0.2325], ["N", 0.3333, 0.5, 0.2325], ["N", 0.5, 0.8333, 0.2325], ["N", 0.5, 0.3333, 0.2325], ["N", 0.6667, 0.6667, 0.2325], ["N", 0.8333, 1.0, 0.2325], ["N", 0.6667, 0.1667, 0.2325], ["N", 0.8333, 0.5, 0.2325], ["N", 0.0, 0.8333, 0.2325], ["N", 1.0, 0.3333, 0.2325], ["H", 0.3333, 1.0, 0.254], ["H", 0.1667, 0.1667, 0.254], ["H", 0.3333, 0.5, 0.254], ["H", 0.5, 0.8333, 0.254], ["H", 0.6667, 0.6667, 0.254], ["H", 0.6667, 0.1667, 0.254], ["H", 0.8333, 0.5, 0.254], ["H", 0.0, 0.8333, 0.254], ["H", 1.0, 0.3333, 0.254], ["O", 0.5274, 0.0931, 0.6878], ["O", 0.3618, 0.8271, 0.9105], ["Y", 0.6262, 0.701, 0.6582], ["O", 0.488, 0.9884, 0.9618], ["Y", 0.8177, 0.4745, 0.9321], ["O", 0.6406, 0.4212, 0.7041], ["O", 0.0602, 0.7219, 0.8091], ["Nb", 0.8957, 0.8662, 0.8542], ["O", 0.86, 0.1689, 0.6353], ["O", 0.2641, 0.0434, 0.9096], ["Y", 0.4691, 0.142, 0.9336], ["O", 0.2475, 0.3206, 0.7363], ["O", 0.3944, 0.3693, 0.9041], ["O", 0.3294, 0.1887, 0.6317], ["Y", 0.4646, 0.7869, 0.871], ["O", 0.5772, 0.2661, 0.8906], ["O", 0.7216, 0.2599, 0.8117], ["O", 0.2348, 0.0001, 0.7402], ["O", 0.8403, 0.6442, 0.9591], ["Nb", 0.2049, 0.1411, 0.7521], ["Y", 0.0548, 0.2871, 0.7171], ["O", 0.8285, 0.868, 0.8908], ["O", 0.5303, 0.7194, 0.9145], ["Y", 0.1723, 0.6832, 0.9417], ["Y", 0.2081, 0.6458, 0.8092], ["O", 0.6337, 0.9954, 0.8578], ["Y", 0.2029, 0.8618, 0.8852], ["O", 0.1719, 0.8552, 0.9605], ["O", 0.6711, 0.8773, 0.6304], ["Y", 0.0238, 0.3878, 0.6548], ["O", 0.8862, 0.3276, 0.9094], ["O", 0.6498, 0.0146, 0.9148], ["O", 0.9182, 0.0342, 0.8422], ["O", 0.3571, 0.2492, 0.6906], ["Y", 0.8745, 0.6715, 0.7856], ["O", 0.9975, 0.4823, 0.9598], ["O", 0.172, 0.3243, 0.96], ["Y", 0.0195, 0.786, 0.6493], ["O", 0.5177, 0.8032, 0.678], ["O", 0.4421, 0.2698, 0.7491], ["Y", 0.3188, 0.3604, 0.654], ["O", 0.097, 0.2473, 0.6744], ["O", 0.1878, 0.4073, 0.6259], ["O", 0.5729, 0.5206, 0.7954], ["Y", 0.1409, 0.0879, 0.9384], ["O", 0.984, 0.709, 0.7468], ["Nb", 0.5519, 0.4227, 0.8837], ["O", 0.546, 0.5491, 0.9604], ["O", 0.1596, 0.1108, 0.7902], ["Y", 0.5757, 0.6963, 0.7712], ["O", 0.8642, 0.3757, 0.6841], ["Y", 0.9585, 0.8418, 0.7179], ["Y", 0.7734, 0.0077, 0.7461], ["Y", 0.2308, 0.9528, 0.8146], ["O", 0.6584, 0.8538, 0.9625], ["O", 0.3559, 0.9425, 0.8522], ["O", 0.2414, 0.6492, 0.8548], ["Y", 0.7483, 0.7491, 0.9357], ["O", 0.4351, 0.6558, 0.8092], ["O", 0.9721, 0.2903, 0.8551], ["Nb", 0.455, 0.5113, 0.8276], ["O", 0.3558, 0.6814, 0.9608], ["O", 0.6527, 0.3135, 0.9577], ["O", 0.9487, 0.6644, 0.6875], ["Y", 0.3691, 0.506, 0.9357], ["O", 0.7081, 0.5595, 0.9035], ["O", 0.6552, 0.3065, 0.6313], ["O", 0.0799, 0.9045, 0.8535], ["O", 0.2302, 0.8767, 0.6314], ["Y", 0.4028, 0.9329, 0.7497], ["O", 0.9519, 0.947, 0.9601], ["Y", 0.8345, 0.1058, 0.8817], ["O", 0.7962, 0.7375, 0.827], ["Y", 0.3277, 0.0624, 0.6674], ["O", 0.7998, 0.6549, 0.6321], ["O", 0.2636, 0.749, 0.7256], ["O", 0.1685, 0.481, 0.917], ["O", 0.013, 0.1701, 0.9144], ["O", 0.7938, 0.8135, 0.7591], ["Nb", 0.0036, 0.305, 0.9374], ["O", 0.338, 0.1807, 0.9614], ["Nb", 0.4664, 0.3955, 0.7166], ["O", 0.1069, 0.9605, 0.6802], ["Nb", 0.8512, 0.3128, 0.7814], ["O", 0.784, 0.4472, 0.7725], ["O", 0.9277, 0.3652, 0.7403], ["Y", 0.7052, 0.2571, 0.7159], ["O", 0.2728, 0.3739, 0.8254], ["Y", 0.0389, 0.5874, 0.7188], ["O", 0.4955, 0.5242, 0.6288], ["O", 0.0376, 0.6462, 0.9031], ["Nb", 0.5304, 0.8708, 0.9372], ["Y", 0.0658, 0.4852, 0.8789], ["O", 0.9999, 0.9613, 0.6276], ["O", 0.0311, 0.4226, 0.7983], ["Y", 0.5677, 0.3196, 0.789], ["Y", 0.3879, 0.6611, 0.7096], ["O", 0.4556, 0.5184, 0.6851], ["O", 0.4877, 0.5579, 0.737], ["O", 0.3266, 0.8505, 0.7895], ["O", 0.6609, 0.1446, 0.7556], ["Y", 0.7677, 0.4708, 0.6604], ["O", 0.5463, 0.8433, 0.7448], ["O", 0.9827, 0.5398, 0.6314], ["O", 0.161, 0.4986, 0.6959], ["O", 0.5376, 0.3869, 0.8435], ["Y", 0.5544, 0.1364, 0.8467], ["Y", 0.649, 0.017, 0.6666], ["O", 0.0215, 0.0704, 0.7341], ["O", 0.8704, 0.1915, 0.963], ["O", 0.8121, 0.8379, 0.6845], ["O", 0.8915, 0.1581, 0.7812], ["Y", 0.0464, 0.2311, 0.8178], ["Y", 0.9505, 0.0368, 0.6634], ["O", 0.803, 0.1027, 0.7026], ["O", 0.5051, 0.5922, 0.8634], ["O", 0.431, 0.1355, 0.8103]]}, "structure_after_r2scan": {"lattice_angstrom": [[9.567, 5.524, 0.0], [-9.567, 5.524, 0.0], [0.0, 0.0, 47.428]], "sites_fractional": [["Ga", 0.9955, 0.5085, 0.5937], ["Ga", 0.1824, 0.8451, 0.5933], ["Ga", 0.0029, 0.9984, 0.5914], ["Ga", 0.1675, 0.343, 0.5908], ["Ga", 0.3324, 0.6634, 0.5856], ["Ga", 0.3355, 0.1776, 0.5938], ["Ga", 0.5053, 0.5071, 0.5922], ["Ga", 0.6736, 0.8433, 0.5933], ["Ga", 0.5019, 0.0051, 0.5848], ["Ga", 0.6652, 0.333, 0.5941], ["Ga", 0.828, 0.6662, 0.5934], ["Ga", 0.8407, 0.1682, 0.5962], ["N", 0.169, 0.6713, 0.5789], ["N", 0.3386, 0.0121, 0.5776], ["N", 0.1671, 0.1723, 0.5788], ["N", 0.3387, 0.5029, 0.5761], ["N", 0.5, 0.835, 0.5784], ["N", 0.5026, 0.3384, 0.5787], ["N", 0.6695, 0.6761, 0.5784], ["N", 0.8385, 0.0058, 0.5785], ["N", 0.6735, 0.1681, 0.5793], ["N", 0.8286, 0.5013, 0.5785], ["N", 0.0054, 0.8293, 0.5791], ["N", 0.9967, 0.3398, 0.5793], ["Ga", 0.1646, 0.6667, 0.5369], ["Ga", 0.3319, 0.0018, 0.5363], ["Ga", 0.1667, 0.1673, 0.5375], ["Ga", 0.3343, 0.4986, 0.5356], ["Ga", 0.5016, 0.8331, 0.5358], ["Ga", 0.5005, 0.3339, 0.5377], ["Ga", 0.6676, 0.6678, 0.5375], ["Ga", 0.8345, 0.0017, 0.5376], ["Ga", 0.6709, 0.17, 0.5372], ["Ga", 0.8323, 0.5005, 0.5377], ["Ga", 0.9997, 0.8316, 0.5378], ["Ga", 0.9985, 0.3338, 0.538], ["N", 0.0, 0.5, 0.5233], ["N", 0.1667, 0.8333, 0.5233], ["N", 0.0, 0.0, 0.5233], ["N", 0.1667, 0.3333, 0.5233], ["N", 0.3333, 0.6667, 0.5233], ["N", 0.3333, 0.1667, 0.5233], ["N", 0.5, 0.5, 0.5233], ["N", 0.6667, 0.8333, 0.5233], ["N", 0.5, 0.0, 0.5233], ["N", 0.6667, 0.3333, 0.5233], ["N", 0.8333, 0.6667, 0.5233], ["N", 0.8333, 0.1667, 0.5233], ["Ga", 0.0, 0.5, 0.4821], ["Ga", 0.1667, 0.8333, 0.4821], ["Ga", 0.0, 0.0, 0.4821], ["Ga", 0.1667, 0.3333, 0.4821], ["Ga", 0.3333, 0.6667, 0.4821], ["Ga", 0.3333, 0.1667, 0.4821], ["Ga", 0.5, 0.5, 0.4821], ["Ga", 0.6667, 0.8333, 0.4821], ["Ga", 0.5, 0.0, 0.4821], ["Ga", 0.6667, 0.3333, 0.4821], ["Ga", 0.8333, 0.6667, 0.4821], ["Ga", 0.8333, 0.1667, 0.4821], ["N", 0.1667, 0.6667, 0.4686], ["N", 0.3333, 1.0, 0.4686], ["N", 0.1667, 0.1667, 0.4686], ["N", 0.3333, 0.5, 0.4686], ["N", 0.5, 0.8333, 0.4686], ["N", 0.5, 0.3333, 0.4686], ["N", 0.6667, 0.6667, 0.4686], ["N", 0.8333, 1.0, 0.4686], ["N", 0.6667, 0.1667, 0.4686], ["N", 0.8333, 0.5, 0.4686], ["N", 0.0, 0.8333, 0.4686], ["N", 1.0, 0.3333, 0.4686], ["Ga", 0.1667, 0.6667, 0.4273], ["Ga", 0.3333, 1.0, 0.4273], ["Ga", 0.1667, 0.1667, 0.4273], ["Ga", 0.3333, 0.5, 0.4273], ["Ga", 0.5, 0.8333, 0.4273], ["Ga", 0.5, 0.3333, 0.4273], ["Ga", 0.6667, 0.6667, 0.4273], ["Ga", 0.8333, 1.0, 0.4273], ["Ga", 0.6667, 0.1667, 0.4273], ["Ga", 0.8333, 0.5, 0.4273], ["Ga", 0.0, 0.8333, 0.4273], ["Ga", 1.0, 0.3333, 0.4273], ["N", 0.0, 0.5, 0.4138], ["N", 0.1667, 0.8333, 0.4138], ["N", 0.0, 0.0, 0.4138], ["N", 0.1667, 0.3333, 0.4138], ["N", 0.3333, 0.6667, 0.4138], ["N", 0.3333, 0.1667, 0.4138], ["N", 0.5, 0.5, 0.4138], ["N", 0.6667, 0.8333, 0.4138], ["N", 0.5, 0.0, 0.4138], ["N", 0.6667, 0.3333, 0.4138], ["N", 0.8333, 0.6667, 0.4138], ["N", 0.8333, 0.1667, 0.4138], ["Ga", 0.0, 0.5, 0.3725], ["Ga", 0.1667, 0.8333, 0.3725], ["Ga", 0.0, 0.0, 0.3725], ["Ga", 0.1667, 0.3333, 0.3725], ["Ga", 0.3333, 0.6667, 0.3725], ["Ga", 0.3333, 0.1667, 0.3725], ["Ga", 0.5, 0.5, 0.3725], ["Ga", 0.6667, 0.8333, 0.3725], ["Ga", 0.5, 0.0, 0.3725], ["Ga", 0.6667, 0.3333, 0.3725], ["Ga", 0.8333, 0.6667, 0.3725], ["Ga", 0.8333, 0.1667, 0.3725], ["N", 0.1667, 0.6667, 0.359], ["N", 0.3333, 1.0, 0.359], ["N", 0.1667, 0.1667, 0.359], ["N", 0.3333, 0.5, 0.359], ["N", 0.5, 0.8333, 0.359], ["N", 0.5, 0.3333, 0.359], ["N", 0.6667, 0.6667, 0.359], ["N", 0.8333, 1.0, 0.359], ["N", 0.6667, 0.1667, 0.359], ["N", 0.8333, 0.5, 0.359], ["N", 0.0, 0.8333, 0.359], ["N", 1.0, 0.3333, 0.359], ["H", 0.3333, 1.0, 0.3375], ["H", 0.1667, 0.1667, 0.3375], ["H", 0.3333, 0.5, 0.3375], ["H", 0.5, 0.8333, 0.3375], ["H", 0.6667, 0.6667, 0.3375], ["H", 0.6667, 0.1667, 0.3375], ["H", 0.8333, 0.5, 0.3375], ["H", 0.0, 0.8333, 0.3375], ["H", 1.0, 0.3333, 0.3375], ["Ga", 0.9965, 0.4917, 0.9998], ["Ga", 0.1638, 0.8355, 0.9989], ["Ga", 0.9827, 0.9824, 0.9991], ["Ga", 0.1664, 0.3281, 0.0009], ["Ga", 0.3353, 0.6629, 0.9999], ["Ga", 0.3301, 0.1642, 0.9996], ["Ga", 0.5082, 0.5034, 0.9985], ["Ga", 0.6638, 0.8322, 0.0013], ["Ga", 0.4943, 0.9945, 0.0002], ["Ga", 0.6603, 0.3252, 0.9969], ["Ga", 0.8358, 0.6601, 0.9981], ["Ga", 0.8332, 0.1644, 0.0017], ["N", 0.1656, 0.6641, 0.0117], ["N", 0.3316, 0.9988, 0.0136], ["N", 0.1574, 0.1555, 0.0124], ["N", 0.336, 0.4965, 0.0129], ["N", 0.4966, 0.8303, 0.0141], ["N", 0.4989, 0.3319, 0.0123], ["N", 0.6726, 0.6687, 0.0132], ["N", 0.8286, 0.9969, 0.0145], ["N", 0.6632, 0.1621, 0.0126], ["N", 0.8286, 0.4903, 0.0124], ["N", 0.9961, 0.8255, 0.014], ["N", 0.0019, 0.3313, 0.0145], ["Ga", 0.1665, 0.6667, 0.0538], ["Ga", 0.3328, 0.9998, 0.0545], ["Ga", 0.165, 0.1644, 0.054], ["Ga", 0.3343, 0.4998, 0.0543], ["Ga", 0.4996, 0.8332, 0.055], ["Ga", 0.5003, 0.3335, 0.0538], ["Ga", 0.6681, 0.6669, 0.0543], ["Ga", 0.8333, 0.9996, 0.0551], ["Ga", 0.6659, 0.1667, 0.0542], ["Ga", 0.8322, 0.4987, 0.0539], ["Ga", 0.9992, 0.832, 0.0545], ["Ga", 0.0007, 0.3338, 0.0551], ["N", 0.0, 0.5, 0.0683], ["N", 0.1667, 0.8333, 0.0683], ["N", 0.0, 0.0, 0.0683], ["N", 0.1667, 0.3333, 0.0683], ["N", 0.3333, 0.6667, 0.0683], ["N", 0.3333, 0.1667, 0.0683], ["N", 0.5, 0.5, 0.0683], ["N", 0.6667, 0.8333, 0.0683], ["N", 0.5, 0.0, 0.0683], ["N", 0.6667, 0.3333, 0.0683], ["N", 0.8333, 0.6667, 0.0683], ["N", 0.8333, 0.1667, 0.0683], ["Ga", 0.0, 0.5, 0.1095], ["Ga", 0.1667, 0.8333, 0.1095], ["Ga", 0.0, 0.0, 0.1095], ["Ga", 0.1667, 0.3333, 0.1095], ["Ga", 0.3333, 0.6667, 0.1095], ["Ga", 0.3333, 0.1667, 0.1095], ["Ga", 0.5, 0.5, 0.1095], ["Ga", 0.6667, 0.8333, 0.1095], ["Ga", 0.5, 0.0, 0.1095], ["Ga", 0.6667, 0.3333, 0.1095], ["Ga", 0.8333, 0.6667, 0.1095], ["Ga", 0.8333, 0.1667, 0.1095], ["N", 0.1667, 0.6667, 0.123], ["N", 0.3333, 1.0, 0.123], ["N", 0.1667, 0.1667, 0.123], ["N", 0.3333, 0.5, 0.123], ["N", 0.5, 0.8333, 0.123], ["N", 0.5, 0.3333, 0.123], ["N", 0.6667, 0.6667, 0.123], ["N", 0.8333, 1.0, 0.123], ["N", 0.6667, 0.1667, 0.123], ["N", 0.8333, 0.5, 0.123], ["N", 0.0, 0.8333, 0.123], ["N", 1.0, 0.3333, 0.123], ["Ga", 0.1667, 0.6667, 0.1643], ["Ga", 0.3333, 1.0, 0.1643], ["Ga", 0.1667, 0.1667, 0.1643], ["Ga", 0.3333, 0.5, 0.1643], ["Ga", 0.5, 0.8333, 0.1643], ["Ga", 0.5, 0.3333, 0.1643], ["Ga", 0.6667, 0.6667, 0.1643], ["Ga", 0.8333, 1.0, 0.1643], ["Ga", 0.6667, 0.1667, 0.1643], ["Ga", 0.8333, 0.5, 0.1643], ["Ga", 0.0, 0.8333, 0.1643], ["Ga", 1.0, 0.3333, 0.1643], ["N", 0.0, 0.5, 0.1778], ["N", 0.1667, 0.8333, 0.1778], ["N", 0.0, 0.0, 0.1778], ["N", 0.1667, 0.3333, 0.1778], ["N", 0.3333, 0.6667, 0.1778], ["N", 0.3333, 0.1667, 0.1778], ["N", 0.5, 0.5, 0.1778], ["N", 0.6667, 0.8333, 0.1778], ["N", 0.5, 0.0, 0.1778], ["N", 0.6667, 0.3333, 0.1778], ["N", 0.8333, 0.6667, 0.1778], ["N", 0.8333, 0.1667, 0.1778], ["Ga", 0.0, 0.5, 0.219], ["Ga", 0.1667, 0.8333, 0.219], ["Ga", 0.0, 0.0, 0.219], ["Ga", 0.1667, 0.3333, 0.219], ["Ga", 0.3333, 0.6667, 0.219], ["Ga", 0.3333, 0.1667, 0.219], ["Ga", 0.5, 0.5, 0.219], ["Ga", 0.6667, 0.8333, 0.219], ["Ga", 0.5, 0.0, 0.219], ["Ga", 0.6667, 0.3333, 0.219], ["Ga", 0.8333, 0.6667, 0.219], ["Ga", 0.8333, 0.1667, 0.219], ["N", 0.1667, 0.6667, 0.2325], ["N", 0.3333, 1.0, 0.2325], ["N", 0.1667, 0.1667, 0.2325], ["N", 0.3333, 0.5, 0.2325], ["N", 0.5, 0.8333, 0.2325], ["N", 0.5, 0.3333, 0.2325], ["N", 0.6667, 0.6667, 0.2325], ["N", 0.8333, 1.0, 0.2325], ["N", 0.6667, 0.1667, 0.2325], ["N", 0.8333, 0.5, 0.2325], ["N", 0.0, 0.8333, 0.2325], ["N", 1.0, 0.3333, 0.2325], ["H", 0.3333, 1.0, 0.254], ["H", 0.1667, 0.1667, 0.254], ["H", 0.3333, 0.5, 0.254], ["H", 0.5, 0.8333, 0.254], ["H", 0.6667, 0.6667, 0.254], ["H", 0.6667, 0.1667, 0.254], ["H", 0.8333, 0.5, 0.254], ["H", 0.0, 0.8333, 0.254], ["H", 1.0, 0.3333, 0.254], ["O", 0.5358, 0.101, 0.6861], ["O", 0.3559, 0.8044, 0.9091], ["Y", 0.6295, 0.7026, 0.6597], ["O", 0.4745, 0.9753, 0.9607], ["Y", 0.8173, 0.4617, 0.9326], ["O", 0.641, 0.4217, 0.7058], ["O", 0.0463, 0.6951, 0.8097], ["Nb", 0.8833, 0.8422, 0.854], ["O", 0.8619, 0.1691, 0.6355], ["O", 0.2574, 0.0062, 0.9088], ["Y", 0.4638, 0.1374, 0.9316], ["O", 0.2453, 0.3179, 0.7376], ["O", 0.4036, 0.3307, 0.9096], ["O", 0.3306, 0.193, 0.6321], ["Y", 0.4579, 0.7494, 0.8695], ["O", 0.5679, 0.2343, 0.8861], ["O", 0.7091, 0.2398, 0.8118], ["O", 0.2272, 0.9884, 0.7438], ["O", 0.8302, 0.6292, 0.9593], ["Nb", 0.2058, 0.1384, 0.7533], ["Y", 0.0537, 0.2838, 0.718], ["O", 0.8232, 0.8485, 0.8913], ["O", 0.528, 0.7059, 0.9141], ["Y", 0.168, 0.6736, 0.9411], ["Y", 0.1884, 0.6123, 0.8114], ["O", 0.6203, 0.9645, 0.8588], ["Y", 0.1959, 0.8306, 0.8818], ["O", 0.1543, 0.842, 0.9604], ["O", 0.6671, 0.8739, 0.631], ["Y", 0.0248, 0.3868, 0.6555], ["O", 0.8833, 0.3103, 0.9108], ["O", 0.6455, 0.0066, 0.9155], ["O", 0.9023, 0.0081, 0.8417], ["O", 0.3588, 0.25, 0.6915], ["Y", 0.8639, 0.6507, 0.7852], ["O", 0.9968, 0.4759, 0.9601], ["O", 0.174, 0.3321, 0.9614], ["Y", 0.0238, 0.7868, 0.6495], ["O", 0.5295, 0.8092, 0.6807], ["O", 0.4355, 0.2625, 0.7495], ["Y", 0.321, 0.3637, 0.6553], ["O", 0.0992, 0.2473, 0.6752], ["O", 0.1905, 0.4094, 0.6266], ["O", 0.5387, 0.4952, 0.7953], ["Y", 0.1268, 0.0333, 0.9384], ["O", 0.9773, 0.6966, 0.7473], ["Nb", 0.5402, 0.3916, 0.8829], ["O", 0.5384, 0.5407, 0.9606], ["O", 0.1601, 0.1111, 0.7914], ["Y", 0.5728, 0.6941, 0.776], ["O", 0.8666, 0.3776, 0.6849], ["Y", 0.9704, 0.8411, 0.7184], ["Y", 0.7708, 0.9922, 0.7447], ["Y", 0.217, 0.9245, 0.8117], ["O", 0.6468, 0.8417, 0.9622], ["O", 0.3402, 0.9279, 0.8481], ["O", 0.2258, 0.6365, 0.8572], ["Y", 0.735, 0.7323, 0.9367], ["O", 0.4546, 0.662, 0.8198], ["O", 0.9594, 0.2636, 0.8565], ["Nb", 0.4351, 0.4834, 0.8289], ["O", 0.3486, 0.6689, 0.9603], ["O", 0.6455, 0.3019, 0.9577], ["O", 0.9565, 0.666, 0.6877], ["Y", 0.3651, 0.4904, 0.9343], ["O", 0.6976, 0.527, 0.9019], ["O", 0.6591, 0.3096, 0.6316], ["O", 0.0666, 0.8806, 0.8525], ["O", 0.2333, 0.8784, 0.6312], ["Y", 0.4042, 0.9296, 0.7547], ["O", 0.9343, 0.9261, 0.9618], ["Y", 0.8259, 0.0808, 0.8832], ["O", 0.7787, 0.7075, 0.8278], ["Y", 0.3337, 0.0676, 0.6674], ["O", 0.8033, 0.6562, 0.6327], ["O", 0.2671, 0.7514, 0.7265], ["O", 0.1653, 0.4641, 0.9159], ["O", 0.0115, 0.148, 0.9162], ["O", 0.7864, 0.8015, 0.7622], ["Nb", 0.0054, 0.2875, 0.9377], ["O", 0.3212, 0.1567, 0.9608], ["Nb", 0.4669, 0.3974, 0.7182], ["O", 0.1126, 0.9612, 0.6807], ["Nb", 0.8335, 0.2905, 0.7804], ["O", 0.7627, 0.4258, 0.773], ["O", 0.9263, 0.363, 0.741], ["Y", 0.7048, 0.2559, 0.716], ["O", 0.2468, 0.3797, 0.8233], ["Y", 0.0444, 0.5859, 0.719], ["O", 0.4986, 0.5259, 0.63], ["O", 0.0273, 0.626, 0.9036], ["Nb", 0.5205, 0.859, 0.9362], ["Y", 0.0498, 0.4609, 0.8795], ["O", 0.9985, 0.9609, 0.6284], ["O", 0.0089, 0.3973, 0.7995], ["Y", 0.5512, 0.3004, 0.7908], ["Y", 0.3937, 0.6654, 0.7119], ["O", 0.4585, 0.5214, 0.6868], ["O", 0.4878, 0.556, 0.7398], ["O", 0.307, 0.8036, 0.7897], ["O", 0.6628, 0.1351, 0.7547], ["Y", 0.7702, 0.4721, 0.661], ["O", 0.5437, 0.8357, 0.7481], ["O", 0.9847, 0.5394, 0.6319], ["O", 0.1643, 0.4963, 0.6969], ["O", 0.5041, 0.3459, 0.8409], ["Y", 0.5457, 0.101, 0.844], ["Y", 0.6546, 0.02, 0.6662], ["O", 0.0217, 0.0646, 0.7347], ["O", 0.8713, 0.1814, 0.9639], ["O", 0.8173, 0.8368, 0.6864], ["O", 0.8798, 0.1388, 0.7805], ["Y", 0.0266, 0.2083, 0.8176], ["Y", 0.955, 0.0361, 0.6651], ["O", 0.8077, 0.1019, 0.7022], ["O", 0.4773, 0.5367, 0.8678], ["O", 0.4263, 0.0845, 0.7998]]}, "definitions": "The barrier for holes is the channel's valence edge less the insulator's, and that for electrons is the insulator's conduction edge less the channel's. By our own rule, the glass's valence edge passes over one filled level for every 20 anions, which in oxides usually puts it 0.2 to 0.7 eV under the highest, and with nitrogen can put it further. Its conduction edge passes over up to as many empty levels that are spread over fewer than ten atoms.", "run_times": ["r²SCAN and HSE06 on the channel's crystal (4 atoms): 11 s on 16 vCPUs (Intel Xeon).", "melt, quench and vibrations of the glass with PET-MAD, 6 runs (97 atoms): 916 to 1,839 s each on 4 vCPUs (AMD EPYC, Intel Xeon).", "r²SCAN relaxation of the glass in the DFT code, 6 runs (97 atoms): 87 to 740 s each on 16 vCPUs (AMD EPYC, Intel Xeon).", "levels of the glass in the DFT code, once with HSE06 and twice with dielectric-dependent PBE0, 6 runs (97 atoms): 154 to 542 s each on 16 vCPUs (AMD EPYC, Intel Xeon).", "melt and quench of the insulator on the channel with PET-MAD, 10 runs (285 atoms): 639 to 1,618 s each on 16 vCPUs (AMD EPYC, Intel Xeon).", "r²SCAN relaxation of the stack in the DFT code, 10 runs (375 atoms): 324 to 1,164 s each on 16 vCPUs (AMD EPYC, Intel Xeon)."]}